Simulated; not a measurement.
{"formula": "Sn3(P2O7)2", "space_group": "P-1", "property": "orbital make-up of the electronic states", "method": {"name": "r²SCAN+rVV10, with Löwdin's projections of the states", "program": "our DFT code", "known_error": "In our tests on 61 crystals, our DFT code and VASP agreed within 0.05 eV on a centre and 1 point on a share nine times in ten, but another choice of orbitals often changes a share by 10 to 60% of itself, and typically moves a centre by 0.1 eV, or by 0.3 for an early metal's d and 0.7 for a metal's p."}, "notes": ["Our DFT code projects the states on free atoms' orbitals, made orthogonal by Löwdin's method, and our own script averages over energy, so counts and shares are approximate.", "A shell's centre is the mean energy of the middle 80% of its filled states, over all its element's atoms, and its marks are the means around their 10% and 90% points. Its count includes its share of the bonds, so a formally empty shell has one too.", "Energies are from the valence-band top, and states are counted down to −12 eV, or −17 for Sn 5s. A shell may have gaps between its marks, so its centre is a mean and needn't be a level. Weight in a distant band can pull a mark far out, and the centre too.", "The shares of the highest filled and the lowest empty state are means over any states that are degenerate with them. Those within 0.3 eV can differ, since a flatter band nearby can outweigh that state.", "The rest of the states lies in shells that aren't named, such as most elements' outer s, or in no orbital, as between the atoms.", "These states are calculated without spin–orbit coupling, which would split Sn 5p.", "The remaining notes are on the crystal's structure and ground state.", "The gap in r²SCAN+rVV10 is typically 20 to 30% too narrow, by our tests."], "caution": "Some of these results are doubtful; see the notes after them.", "structure": {"cell": {"a": 5.483, "b": 6.984, "c": 9.006, "alpha": 90.8, "beta": 83.35, "gamma": 68.28}, "sites": [["Sn", "1a", 0, 0, 0], ["Sn", "2i", 0.1545, 0.6077, 0.3292], ["P", "2i", 0.2354, 0.6446, 0.7178], ["P", "2i", 0.3462, 0.3079, 0.9602], ["O", "2i", -0.0742, 0.4198, 0.386], ["O", "2i", 0.0681, 0.852, 0.7987], ["O", "2i", 0.1938, 0.1801, 0.9073], ["O", "2i", 0.3218, 0.4731, 0.8357], ["O", "2i", 0.2343, 0.4181, 0.1101], ["O", "2i", 0.3558, 0.8135, 0.0604], ["O", "2i", 0.4908, 0.6437, 0.6332]], "relaxed_in": "r²SCAN+rVV10", "starting_structure": "a calculated one from the Materials Project"}, "values": {"filled_shells": {"Sn 5s": {"electrons_per_atom": 1.3, "centre_eV": -3.94, "lower_mark_eV": -9.6, "upper_mark_eV": -0.2}, "Sn 5p": {"electrons_per_atom": 1.0, "centre_eV": -4.69, "lower_mark_eV": -8.4, "upper_mark_eV": -0.4}, "P 3p": {"electrons_per_atom": 1.1, "centre_eV": -6.47, "lower_mark_eV": -10.5, "upper_mark_eV": -3.3}, "O 2p": {"electrons_per_atom": 5.0, "centre_eV": -4.03, "lower_mark_eV": -8.1, "upper_mark_eV": -1.6}}, "shares_within_0.3_eV_of_the_valence_band_top_percent": {"Sn 5s": 40, "O 2p": 40, "Sn 5p": 16, "P 3p": 1, "the rest": 2}, "shares_within_0.3_eV_of_the_conduction_band_bottom_percent": {"Sn 5s": 45, "O 2p": 16, "P 3p": 6, "Sn 5p": 5, "the rest": 28}, "shares_of_the_highest_filled_state_percent": {"O 2p": 42, "Sn 5s": 39, "Sn 5p": 16, "the rest": 2}, "shares_of_the_lowest_empty_state_percent": {"Sn 5s": 45, "O 2p": 14, "Sn 5p": 6, "P 3p": 6, "the rest": 29}}, "ground_state": {"method": "r²SCAN+rVV10", "program": "our DFT code", "energy_above_hull_meV_per_atom": 47, "magnetic_order": "none"}, "notes_on_the_results": {"notes": ["What a shell has below the lowest energy that is counted, as in the 2s bands of N, O and F, is left out, so its count can be short. That limit may run through a band here, so the marks and centres of P 3p may depend on it.", "The remaining notes are on the crystal's structure and ground state.", "The crystal's relaxation moved far from the starting structure.", "The crystal's strongest bonds, judged by their lengths, formed layers before its relaxation, and now form a three-dimensional network.", "Another structure of this formula, one from the Materials Project in space group P2_1/c, lies 15 meV per atom below the crystal."]}, "run_times": {"this_property": ["Our DFT code, r²SCAN+rVV10 single point with density of states (21 atoms, 60 k-points, 693-point k-mesh for the density of states): 1.8 min on 16 vCPUs (Intel Xeon)."]}}